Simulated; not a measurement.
{"formula": "CuAlCOCl4", "space_group": "P-1", "property": "Seebeck coefficient against doping and temperature", "of": {"carriers": "holes"}, "method": {"name": "Boltzmann equation at a constant relaxation time, on HSE06's bands with spin–orbit coupling, as our own script fitted them to its levels and r²SCAN's", "program": "The DFT code and BoltzTraP2 26.3.1", "known_error": "In our only tests with gaps over 1 eV in r²SCAN, on three oxides and TiCoSb, whose gaps reach 2.2 eV, it fell short of all 14 measured coefficients, typically by a third."}, "notes": ["BoltzTraP2 interpolated the bands from 75 k-points that symmetry leaves distinct, and misses further points near the edges by about 3 meV.", "Each mass is that of one parabolic band with as many holes and the same conductivity or Seebeck coefficient.", "The values without an axis are for grains of all orientations side by side. In so low a symmetry the axes are the conductivity's principal ones, which are found anew at each doping and temperature.", "While one sign of carrier conducts, the coefficient depends on how the relaxation time changes with energy, and not on its length. The second set of values has scattering in proportion to the density of states, which in doped crystals missed measurements by more, nearly always falling short, and sometimes had the wrong sign.", "Doping only moves the Fermi level in the static crystal's bands, which is crude at 10²¹ per cm³. Phonon drag and polarons are left out, and whether the crystal can be so doped or so heated isn't calculated.", "The remaining notes are on the crystal's structure and ground state.", "r²SCAN binds monovalent Cu in halides too weakly against divalent Cu and the metal, by 0.3 to 0.5 eV for each Cu atom in our tests against measurement. So it makes the real CuCl, CuBr and CuI unstable, and halides with less Cu too stable.", "r²SCAN+rVV10 puts Cu's and Ag's filled d levels too high, so such a compound's gap is typically 1 to 2 eV too narrow, and can close."], "caution": "Some of these results are doubtful; see the notes after them.", "structure": {"cell": {"a": 6.889, "b": 6.664, "c": 8.443, "alpha": 69.93, "beta": 84.7, "gamma": 86.1}, "sites": [["Cu", "2i", 0.2421, 0.0266, 0.2256], ["Al", "2i", 0.2497, 0.214, 0.7612], ["C", "2i", 0.2639, 0.294, 0.2265], ["O", "2i", 0.2859, 0.4562, 0.2359], ["Cl", "2i", 0.0195, 0.1814, 0.6139], ["Cl", "2i", 0.211, 0.4964, 0.8212], ["Cl", "2i", 0.2569, 0.9266, 0.9846], ["Cl", "2i", 0.4824, 0.7912, 0.3926]], "relaxed_in": "r²SCAN+rVV10", "starting_structure": "a calculated one from the Materials Cloud three-dimensional crystals database, as copied in the data set Massive Atomic Diversity"}, "values": {"net_doping_per_cm3": [1e+18, 1e+19, 1e+20, 1e+21], "seebeck_coefficient_microvolt_per_K": {"300 K": [761, 563, 364, 161], "600 K": [803, 605, 406, 206], "900 K": [828, 630, 431, 232]}, "seebeck_coefficient_with_scattering_by_density_of_states_microvolt_per_K": {"300 K": [756, 557, 359, 160], "600 K": [816, 617, 419, 222], "900 K": [846, 648, 450, 251]}, "seebeck_coefficient_by_axis_microvolt_per_K": {"best conducting": {"300 K": [757, 559, 360, 156], "600 K": [793, 595, 396, 195], "900 K": [823, 624, 426, 230]}, "second": {"300 K": [757, 558, 359, 155], "600 K": [801, 603, 404, 209], "900 K": [836, 638, 440, 240]}, "third": {"300 K": [784, 586, 387, 192], "600 K": [832, 634, 434, 227], "900 K": [828, 629, 430, 221]}}, "conductivity_over_relaxation_time_1e18_per_ohm_m_s": {"300 K": [0.0017, 0.017, 0.17, 1.5], "600 K": [0.0011, 0.011, 0.11, 0.99], "900 K": [0.00082, 0.0082, 0.081, 0.76]}, "conductivity_over_relaxation_time_by_axis_1e18_per_ohm_m_s": {"best conducting": {"300 K": [0.0026, 0.026, 0.26, 2.3], "600 K": [0.0015, 0.015, 0.15, 1.4], "900 K": [0.0011, 0.011, 0.11, 1.0]}, "second": {"300 K": [0.0018, 0.018, 0.17, 1.5], "600 K": [0.0011, 0.011, 0.11, 0.98], "900 K": [0.00082, 0.0082, 0.081, 0.78]}, "third": {"300 K": [0.00078, 0.0078, 0.078, 0.71], "600 K": [0.00063, 0.0063, 0.063, 0.59], "900 K": [0.00051, 0.0051, 0.051, 0.47]}}, "fermi_level_below_the_valence_band_top_eV": {"300 K": [-0.19, -0.13, -0.07, 0.0], "600 K": [-0.42, -0.3, -0.18, -0.05], "900 K": [-0.65, -0.48, -0.3, -0.11]}, "conductivity_mass_in_electron_masses": {"300 K": [16, 16, 17, 19], "600 K": [26, 26, 26, 28], "900 K": [35, 35, 35, 37]}, "seebeck_mass_in_electron_masses": {"300 K": [7.9, 7.9, 7.8, 6.8], "600 K": [5.5, 5.5, 5.5, 5.1], "900 K": [4.5, 4.5, 4.4, 4.2]}, "highest_power_factor_over_relaxation_time_1e10_W_per_m_K2_s": {"300 K": 4.1, "600 K": 4.2, "900 K": 4.1}, "doping_at_that_power_factor_per_cm3": {"300 K": 7e+20, "600 K": 1e+21, "900 K": 1e+21}, "seebeck_coefficient_at_that_power_factor_microvolt_per_K": {"300 K": 199, "600 K": 206, "900 K": 232}, "gap_of_these_bands_eV": 5.48}, "ground_state": {"method": "r²SCAN+rVV10", "program": "dft", "energy_above_hull_meV_per_atom": 134, "magnetic_order": "none"}, "notes_on_the_results": {"notes": ["The holes are so heavy that they may hop rather than move in bands, which the calculation assumes.", "The bands are r²SCAN's, corrected by a fit to HSE06's own levels at 37 k-points. Near the edges the fit misses a point that is left out of it by about 5 meV, on average.", "The bands have a gap of 5.48 eV, against a gap of 4.04 eV in r²SCAN with spin–orbit coupling.", "Within 0.3 eV of their top, the valence bands have maxima at the zone-boundary point k = (0.5, 0, 0) (one valley) and at the zone-boundary point k = (0, 0, 0.5) (one valley, 0.22 eV lower). Here k is in the reciprocal axes of the conventional cell. Valleys with a barrier of under 15 meV between them count as one.", "The highest power factor is sought among the dopings of 10¹⁷ to 10²¹ per cm³ that give the coefficient the carriers' own sign, and leave the Fermi level within 0.5 eV of the gap. At 600 and 900 K it is still rising at one of those limits.", "The remaining notes are on the crystal's structure and ground state.", "The crystal's relaxation moved far from the starting structure."]}, "run_times": {"this_property": ["r²SCAN single point (16 atoms, 32 k-points): 16 s on 4 vCPUs (AMD EPYC).", "r²SCAN single point (16 atoms, 120 k-points): 11 s on 16 vCPUs (AMD EPYC).", "r²SCAN single point with band energies, 2 runs (16 atoms, 32 k-points): 11 s (bands at 106 k-points) and 11 s (bands at 53 k-points) on 16 vCPUs (AMD EPYC).", "r²SCAN single point with band energies (16 atoms, 32 k-points, bands at 15 k-points): 16 s on 4 vCPUs (AMD EPYC).", "r²SCAN+SOC single point with band energies, 4 runs (16 atoms, 32 k-points): from 20 s (bands at 22 k-points) to 65 s (bands at 61 k-points) on 16 vCPUs (Intel Xeon), summing to 2.5 min.", "Gaussian-process model of a hybrid's correction to the bands, 3 runs: 1 to 2 s each on 4 vCPUs (Intel Xeon), summing to 4 s.", "HSE06+SOC single point with band energies, 2 runs (16 atoms, 12 k-points, light settings): 3.1 min (bands at 18 k-points) and 4.4 min (bands at 12 k-points) on 16 vCPUs (Intel Xeon).", "BoltzTraP2, band interpolation and Boltzmann transport (16 atoms, 15 bands, 75 irreducible k-points): 3 s on 4 vCPUs (Intel Xeon).", "BoltzTraP2, band interpolation and search for valleys (16 atoms, 15 bands, 75 irreducible k-points): 2 s on 4 vCPUs (Intel Xeon).", "Together these used 2.9 vCPU-hours."]}}